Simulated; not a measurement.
{"formula": "Au2In3Al", "space_group": "P-4m2", "property": "orbital make-up of the electronic states", "method": {"name": "r²SCAN, with Löwdin's projections of the states", "program": "our DFT code", "known_error": "In our tests on 61 crystals, our DFT code and VASP agreed within 0.05 eV on a centre and 1 point on a share nine times in ten, but another choice of orbitals often changes a share by 10 to 60% of itself, and typically moves a centre by 0.1 eV, or by 0.3 for an early metal's d and 0.7 for a metal's p."}, "notes": ["Our DFT code projects the states on free atoms' orbitals, made orthogonal by Löwdin's method, and our own script averages over energy, so counts and shares are approximate.", "A shell's centre is the mean energy of the middle 80% of its filled states, over all its element's atoms, and its marks are the means around their 10% and 90% points. Its count includes its share of the bonds, so a formally empty shell has one too.", "Energies are from the Fermi level, and states are counted down to −12 eV, or −17 for In 5s, In 5p and Al 3p. A shell may have gaps between its marks, so its centre is a mean and needn't be a level. Weight in a distant band can pull a mark far out, and the centre too.", "Densities of states are of both spins, and are converged to about 5%, except beside narrow peaks and in dips. Those at the Fermi level are averaged over about 0.1 eV, so beside a steep edge they take in its tail.", "The rest of the states lies in shells that aren't named, such as most elements' outer s, or in no orbital, as between the atoms. Most metals' empty p shells aren't projected on, so their neighbours' counts and shares take in part of that weight.", "These states are calculated without spin–orbit coupling, which would split Au 5d and In 5p."], "structure": {"cell": {"a": 4.547, "c": 6.436}, "sites": [["Au", "2g", 0, 0.5, 0.2673], ["In", "1a", 0, 0, 0], ["In", "1b", 0.5, 0.5, 0], ["In", "1c", 0.5, 0.5, 0.5], ["Al", "1d", 0, 0, 0.5]], "relaxed_in": "r²SCAN", "starting_structure": "a calculated one from the Open Quantum Materials Database"}, "values": {"filled_shells": {"Au 5d": {"electrons_per_atom": 9.5, "centre_eV": -5.63, "lower_mark_eV": -6.6, "upper_mark_eV": -4.6}, "In 5s": {"electrons_per_atom": 1.2, "centre_eV": -5.87, "lower_mark_eV": -9.1, "upper_mark_eV": -1.5}, "In 5p": {"electrons_per_atom": 2.1, "centre_eV": -3.68, "lower_mark_eV": -7.9, "upper_mark_eV": -0.6}, "Al 3p": {"electrons_per_atom": 2.1, "centre_eV": -3.68, "lower_mark_eV": -7.9, "upper_mark_eV": -0.6}}, "states_at_the_fermi_level_per_eV_per_atom": 0.32, "mean_states_per_eV_per_atom_in_ranges_from_the_fermi_level": {"−1.5 to 0 eV": 0.34, "−0.3 to 0 eV": 0.31, "0 to 0.3 eV": 0.31, "0 to 1.5 eV": 0.28}, "shares_at_the_fermi_level_percent": {"In 5p": 51, "Al 3p": 16, "In 5s": 13, "Au 5d": 7, "the rest": 13}, "states_at_the_fermi_level_per_eV_per_atom_of_its_element": {"Au 5d": 0.063, "In 5s": 0.082, "In 5p": 0.32, "Al 3p": 0.31}}, "ground_state": {"method": "r²SCAN", "program": "our DFT code", "energy_above_hull_meV_per_atom": 51, "magnetic_order": "none"}, "notes_on_the_results": {"notes": ["Within 1.5 eV of the Fermi level the density of states, per eV and atom and averaged over about 0.1 eV, is highest (0.39) at the lower end of that range. Within 1.5 eV of the Fermi level it is lowest (0.24) at +1.15 eV."]}, "run_times": {"this_property": ["Our DFT code, r²SCAN single point with density of states (6 atoms, 384 k-points, 2,250-point k-mesh for the density of states): 37 s on 4 vCPUs (AMD EPYC)."]}}